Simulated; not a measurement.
{"formula": "BaSrBiSbO6", "space_group": "R3", "property": "elastic stiffness", "method": {"name": "r²SCAN, from the stresses under small strains with the atoms relaxed, at 0 K", "program": "dft", "known_error": "In our tests of r²SCAN on semiconductors and insulators without moments, the bulk modulus was typically 6% from the measured one (167 crystals), and the shear modulus 4%, mostly too high (57)."}, "notes": ["The values leave out spin–orbit coupling.", "The remaining notes are on the crystal's structure and ground state.", "With spin–orbit coupling a gap in r²SCAN is usually too narrow, so it needn't be nearer the real one than the gap without."], "caution": "Some of these results are doubtful; see the notes after them.", "values": {"bulk_modulus_GPa": null, "shear_modulus_GPa": null, "young_modulus_GPa": null, "poisson_ratio": null, "elastically_stable": null, "elastic_constants_GPa": null, "density_g_per_cm3": 7.08}, "structure": {"cell": {"a": 6.05, "c": 14.47}, "sites": [["Ba", "3a", 0, 0, 0], ["Sr", "3a", 0, 0, 0.4884], ["Bi", "3a", 0, 0, 0.7485], ["Sb", "3a", 0, 0, 0.2491], ["O", "9b", 0.0333, 0.5758, 0.9984], ["O", "9b", 0.1036, 0.3654, 0.8382]], "relaxed_in": "r²SCAN", "starting_structure": "a calculated one from the Materials Project"}, "ground_state": {"method": "r²SCAN", "program": "dft", "energy_above_hull_meV_per_atom": 21, "magnetic_order": "none"}, "notes_on_the_results": {"notes": ["A strain of about 1% moves atoms by up to 0.36 Å, too far for the stresses to be taken as linear in it, so there are no reliable elastic constants. The crystal is very soft along that motion, or unstable. Atoms of the site O1, counting that element's sites in the structure's order, move furthest, one of them roughly along [111], under the strain ε₁ = −1% (x along a and y in the plane of a and b).", "A linear fit to the stresses all the same gives, in GPa, C₁₁ = 128, C₁₂ = 113, C₁₃ = 106, C₃₃ = 176, C₄₄ = 16.7, C₁₄ = −13.9, C₁₅ = −38.0 (atoms relaxed under strains of about 1%, x along a and y in the plane of a and b). By those the crystal would be mechanically unstable, but such a fit can't show that it is. These numbers may be far off, and don't count as results.", "The remaining notes are on the crystal's structure and ground state.", "Without spin–orbit coupling, a wide gap in r²SCAN of an oxide of Bi is typically within about 10% of the measured edge of absorption."]}, "run_times": {"this_property": ["r²SCAN relaxation in a fixed cell for the elastic constants, 4 runs (10 atoms, 5×5×5 k-mesh): from 21 s (5 steps) to 34 s (7 steps) on 16 vCPUs (AMD EPYC), summing to 1.9 min."]}}